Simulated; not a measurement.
{"formula": "CeMg2Ni9", "space_group": "R-3m", "property": "orbital make-up of the electronic states", "method": {"name": "r²SCAN, with Löwdin's projections of the states", "program": "our DFT code", "known_error": "In our tests on 61 crystals, our DFT code and VASP agreed within 0.05 eV on a centre and 1 point on a share nine times in ten, but another choice of orbitals often changes a share by 10 to 60% of itself, and typically moves a centre by 0.1 eV, or by 0.3 for an early metal's d and 0.7 for a metal's p."}, "notes": ["Our DFT code projects the states on free atoms' orbitals, made orthogonal by Löwdin's method, and our own script averages over energy, so counts and shares are approximate.", "A shell's centre is the mean energy of the middle 80% of its filled states, over all its element's atoms, and its marks are the means around their 10% and 90% points. Its count includes its share of the bonds, so a formally empty shell has one too.", "Energies are from the Fermi level, and states are counted down to −12 eV, or −17 for Ce 5d. A shell may have gaps between its marks, so its centre is a mean and needn't be a level. Weight in a distant band can pull a mark far out, and the centre too.", "Densities of states are of both spins, and are converged to about 5%, except beside narrow peaks and in dips. Those at the Fermi level are averaged over about 0.1 eV, so beside a steep edge they take in its tail.", "The rest of the states lies in shells that aren't named, such as most elements' outer s, or in no orbital, as between the atoms. Most metals' empty p shells aren't projected on, so their neighbours' counts and shares take in part of that weight.", "The d shell of Ce is wide enough to take in part of the neighbours' states, so its weight in the filled states and at the Fermi level can be too high.", "These states are calculated without spin–orbit coupling, which would split Ce 4f.", "The remaining notes are on the crystal's structure and ground state.", "r²SCAN leaves the 4f electron of trivalent Ce at the Fermi level, which can make an insulator a metal. A partly filled 4f shell has several states in r²SCAN, and a calculation can end in one that is up to 0.1 eV per atom above the lowest."], "caution": "The crystal's structure or ground state is in some doubt; see the notes after the results.", "structure": {"cell": {"a": 4.812, "c": 23.494}, "sites": [["Ce", "3a", 0, 0, 0], ["Mg", "6c", 0, 0, 0.1447], ["Ni", "3b", 0, 0, 0.5], ["Ni", "6c", 0, 0, 0.3341], ["Ni", "18h", 0.1651, 0.8349, 0.2486]], "relaxed_in": "r²SCAN", "starting_structure": "a calculated one from the Materials Project"}, "values": {"filled_shells": {"Ce 5d": {"electrons_per_atom": 2.9, "centre_eV": -3.1, "lower_mark_eV": -5.2, "upper_mark_eV": -0.9}, "Ce 4f": {"electrons_per_atom": 1.1, "centre_eV": -1.17, "lower_mark_eV": -3.1, "upper_mark_eV": -0.1}, "Ni 3d": {"electrons_per_atom": 8.9, "centre_eV": -2.0, "lower_mark_eV": -3.6, "upper_mark_eV": -0.6}}, "states_at_the_fermi_level_per_eV_per_atom": 0.74, "mean_states_per_eV_per_atom_in_ranges_from_the_fermi_level": {"−1.5 to 0 eV": 1.84, "−0.3 to 0 eV": 0.78, "0 to 0.3 eV": 0.86, "0 to 1.5 eV": 1.22}, "shares_at_the_fermi_level_percent": {"Ni 3d": 69, "Ce 4f": 10, "Ce 5d": 4, "the rest": 16}, "states_at_the_fermi_level_per_eV_per_atom_of_its_element": {"Ce 5d": 0.35, "Ce 4f": 0.91, "Ni 3d": 0.68}}, "ground_state": {"method": "r²SCAN", "program": "our DFT code", "energy_above_hull_meV_per_atom": 0, "magnetic_order": "ferrimagnetic"}, "notes_on_the_results": {"notes": ["Within 1.5 eV of the Fermi level the density of states, per eV and atom and averaged over about 0.1 eV, is highest (2.68) at −1.10 eV. Within 1.5 eV of the Fermi level it is lowest (0.48) at the upper end of that range.", "The remaining notes are on the crystal's structure and ground state.", "DFT often gives a metal weak moments that the real one lacks, so this one's may not be real."]}, "run_times": {"this_property": ["Our DFT code, r²SCAN single point with density of states (12 atoms, 9×9×9 k-mesh, 16×16×16 k-mesh for the density of states, spin-polarised): 99 s on 16 vCPUs (AMD EPYC)."]}}